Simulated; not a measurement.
{"formula": "NaAg2LuF8", "space_group": "I422", "property": "Bader charges", "method": {"name": "r²SCAN, with Bader's analysis of the density", "program": "our DFT code", "known_error": "In our tests on over 100 crystals, our DFT code's and VASP's mean charges of an element differed by 0.01 e in the median, and by about 0.3 e at most, in perchlorates, where our DFT code's match a calculation with all the electrons."}, "notes": ["A Bader charge is not an oxidation state: in a salt it's usually smaller, and in an alloy it also counts how the atoms share the space.", "Our own script averages the atoms' charges, and gives any maximum of the density on a bond between two like atoms of a non-metal or metalloid to those atoms.", "The remaining notes are on the crystal's structure and ground state.", "r²SCAN can choose the wrong magnetic order, or give one to a crystal that really has none."], "caution": "The crystal's structure or ground state is in some doubt; see the notes after the results.", "structure": {"cell": {"a": 5.436, "c": 10.759}, "sites": [["Na", "2a", 0, 0, 0], ["Ag", "4d", 0, 0.5, 0.25], ["Lu", "2b", 0, 0, 0.5], ["F", "16k", 0.1832, 0.2908, 0.6147]], "relaxed_in": "r²SCAN", "starting_structure": "a calculated one, made by putting other elements into a structure from the Materials Project or the Crystallography Open Database and relaxing it with the learned potential PET-OMat"}, "values": {"mean_charges_e": {"Na": 0.92, "Ag": 1.27, "Lu": 2.39, "F": -0.73}, "mean_basin_volumes_Å3": {"Na": 8.1, "Ag": 15.5, "Lu": 11.3, "F": 13.5}}, "ground_state": {"method": "r²SCAN", "program": "our DFT code", "energy_above_hull_meV_per_atom": 1, "magnetic_order": "antiferromagnetic"}, "notes_on_the_results": {"notes": ["The remaining notes are on the crystal's structure and ground state.", "Without a U, the gap in r²SCAN of a compound with moments on an open d shell can be several times too narrow."]}, "run_times": {"this_property": ["Our DFT code, r²SCAN single point with Bader charges (24 atoms, 128 k-points, spin-polarised): 39 s on 16 vCPUs (Intel Xeon)."]}}